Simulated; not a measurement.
{"formula": "ErMoO4Cl", "space_group": "C2/m", "property": "point defect", "of": {"defect": "interstitial H"}, "method": {"name": "HSE06 supercell at one k-point, with the atoms held where r²SCAN left them after a search in PBEsol, and corrected for its size", "program": "VASP 6.6.1, with our DFT code for the band gap and the permittivities, and pydefect 0.10.1 for the correction"}, "notes": ["Charges from +1 to −1 were calculated, in a supercell of 56 atoms whose images lie 9.9 Å apart. There, at one mean-value k-point, away from Γ, VASP relaxed twelve defect structures with PBEsol, and then, with r²SCAN, the best at each charge that the defect held. A relaxation stops, often at its first step in the second functional, once it is predicted to gain under 4 meV more in the first or 8 meV in the second, and that gain is counted. One that runs out of steps may have up to 50 meV left. The size correction (after Kumagai and Oba) uses a static permittivity of 8.2 to 10.2 by axis.", "Only its likeliest places were calculated, so a lower one may have been missed. Only the nearest neighbours are listed, so longer bonds may be left out.", "In such a compound of Mo, HSE06's gap may be too wide as well as too narrow, and the levels' depths err with it.", "The remaining notes are on the crystal's structure and ground state.", "Er is calculated as trivalent, with its 4f electrons held in the core, so their moment and levels are left out. Its PAW file is pslibrary's, regenerated with an added f projector that was set by agreement with VASP.", "The gap in r²SCAN is usually too narrow, but the 4f levels that are left out, above all Pr's and Tb's, can really lie inside a wide gap, and make the real one narrower still."], "caution": "Some of these results are doubtful; see the notes after them.", "structure": {"cell": {"a": 10.157, "b": 7.162, "c": 6.785, "beta": 107.41}, "sites": [["Er", "4i", 0.2229, 0, 0.1105], ["Mo", "4i", 0.3626, 0, 0.7314], ["O", "4i", 0.2954, 0, 0.4636], ["O", "4i", 0.4569, 0, 0.1989], ["O", "8j", 0.2006, 0.309, 0.1534], ["Cl", "4i", 0.0093, 0, 0.7645]], "relaxed_in": "r²SCAN", "starting_structure": "a calculated one from the Materials Project"}, "values": {"host_band_gap_eV": 3.76, "stable_charges": null, "transition_levels": [{"charges": "+1/-1", "above_valence_band_eV": null, "below_conduction_band_eV": null}]}, "ground_state": {"method": "r²SCAN", "program": "our DFT code", "energy_above_hull_meV_per_atom": 0, "magnetic_order_without_4f_moments": "none"}, "notes_on_the_results": {"notes": ["VASP then ran HSE06 on three of the defect's structures and on the perfect cell, with the atoms held. Those are the states that were stable in r²SCAN or might become so, and the hybrid hasn't tested any other charge. The valence-band top is the perfect cell's highest level, moved by r²SCAN's step from its k-point to the true top, and the gap of 3.8 eV is HSE06's by our DFT code. The 4f electrons of Er are held in the core, so any band edge, level or trapping that they would bring is left out.", "As the Fermi level rises through the gap, the defect's charge seems to go from +1 to −1. (+1/−1) isn't settled: at a charge of 0, the study in r²SCAN, with self-interaction taken out, traps its electron, and the hybrid binds it less than that study does, and by under 0.6 eV if at all, on a structure from that study. Whatever that state's energy, the charges +1 and −1 cross 3.10 eV above the valence-band top and 0.66 eV below the conduction-band bottom, so the donor level is at least that deep. The charge of −1 may not be stable at all, since the state at a charge of 0 may lie lower.", "Counting from the valence-band top, the study from r²SCAN's energies, in the same gap, has (+1/0) at 2.62 eV; (0/−1) unsettled at 3.38 eV. That study's energy at a charge of 0 isn't plain r²SCAN's, whose self-interaction tends to spread a carrier. The trapped electron's energy is taken from its orbital, as calculated in the same structure without that carrier.", "At a charge of +1, it has 2 Cl at 1.50 to 1.63 Å. At a charge of −1, it has 1 Mo at 1.70 Å.", "With self-interaction taken out, the study in r²SCAN traps an electron 1.14 eV from the conduction-band bottom, at a charge of 0. Methods can differ by half an eV or more on such a carrier, even on one structure.", "These further numbers aren't settled. A state at a charge of 0 isn't counted, since a carrier is bound less than in r²SCAN with its self-interaction taken out. If it is counted, then by HSE06's own states, at +1, 0 and −1, the metastable (+1/0) lies 0.51 eV below the conduction-band bottom."], "on_the_method": {"known_error": "This sort of defect wasn't checked systematically, but donors' levels deeper than 0.1 eV were 0.3 eV from measured ones on average, and anion vacancies' 0.5 eV."}}, "run_times": {"this_property": ["Our DFT code, r²SCAN single point (14 atoms, 48 k-points): 9 s on 4 vCPUs (AMD EPYC).", "Our DFT code, HSE06 single point with band energies (14 atoms, 48 k-points, bands at 5 k-points): 2.3 min on 16 vCPUs (AMD EPYC).", "Our DFT code, r²SCAN single point with band energies (14 atoms, 84 k-points, bands at 4 k-points): 12 s on 4 vCPUs (AMD EPYC).", "Our DFT code, r²SCAN DFPT Γ-point phonons, permittivity and Born charges with their ground state (14 atoms, 48 k-points): 4.8 min on 16 vCPUs (AMD EPYC).", "pydefect, finite-size charge corrections, 22 runs: 2 to 4 s each on 4 vCPUs, summing to 56 s.", "Its runs, timed or not, include those on the perfect crystal, and the semilocal search for the defect's structures."]}}